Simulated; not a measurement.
{"property": "charge levels of a point defect", "host": "hafnon, HfSiO₄", "formula": "HfSiO4", "space_group": "I4_1/amd", "defect": "B on a site of Si", "symbol": "B_Si", "method": "The defects' values and the gaps are calculated by DFT, and not measured. The main ones are the hybrid HSE06's, with PBE0's and r²SCAN's beside them where those were obtained. The program is the DFT code, a plane-wave PAW code, at 420 eV, with one mean-value k-point in each supercell. In every functional the cell is held at r²SCAN's lattice, and the host's sites and the distances between them are r²SCAN's. At each charge r²SCAN relaxed many starts in the small cell (sites, bonds made or broken, spins and random moves), and the best of those in the main cell. HSE06 then relaxed the best few at the charges that might be stable, with further starts where a carrier might settle on one atom. PBE0, whose gap is wider, relaxed HSE06's lowest states again. Charged cells have Kumagai and Oba's correction (Phys. Rev. B 89, 195205), by our own code, with the static permittivity. Band edges are the perfect crystal's in the same functional, a hybrid's from a coarse mesh plus r²SCAN's change to a fine one, and they aren't shifted to the measured gap. As a check of the size, r²SCAN's lowest structures were relaxed again in the large cell. There is no spin–orbit coupling, dispersion term or vibrational energy. Each run's spin is collinear and fixed. Open shells with no net spin were tried only on dangling bonds in a covalent crystal, or where some moments had turned over by themselves. Holes on separate anions were mostly tried only with parallel spins, so their net spin is undecided.", "known_error": "Against 60 measured levels of pairs, most of them in Si and none a deep one in an oxide, this method's HSE06 missed by 0.09 eV on average and by at most 0.42, so close levels or spins may be in the wrong order, and 14 of the 60 came out metastable or at or beyond a band's edge. Against 18 measured binding energies HSE06 missed by 0.21 eV on average and by at most 0.74, nearly always binding too strongly. Other functionals' values weren't checked against measurements. Levels in wide-gap oxides and nitrides are probably less sure, since they move with the share of exact exchange. The large cell moved about 95% of r²SCAN's levels and bindings by 0.09 eV or less, though it tends to move a layered host's further. Searching 61 defects again, with three times the random moves, found a lower state in HSE06 for 5 of them, by 0.2 to 0.5 eV, and at 7 of 183 stable charges.", "definitions": "Each charge has the lowest sites, shape and spin that were found for it, so a level may join states on unlike sites. Levels are thermodynamic. Stable charges, structures and unlabelled values are HSE06's. A level at or just beyond an edge is of a localised state, and may lie inside the real gap, above all where HSE06's is too narrow. Another functional's values are for the same charges, from its own valence band, and may lie outside its own gap. They're left out where no such state was obtained in it, or its lowest isn't counted. A state isn't counted if a carrier has over 30% of its weight spread on the far half of the atoms, so shallow, hydrogen-like levels are missing, and such a donor or acceptor shows as charged across the gap. Nor is one in which the host breaks down at an extreme charge, by joining its anions with more holes than the parts bring or by further atoms leaving their sites, though most that have a milder charge's shape do count, as do most pairs with v_O at +2. Such states weren't searched in full. A state's energy is its cell's less the perfect cell's, with its electrons exchanged at the valence band's top and no reservoir for its atoms. Its nearest atoms are in Å from its middle. An atom's moment is the spin in its share of the cell, which can be a neighbour's dangling bond's. A small v is a vacancy.", "notes_with_values_in_HSE06_unless_they_name_another_method": ["Some of these results are doubtful; see the notes after them."], "band_gap_eV": {"HSE06": 7.24, "PBE0": 8.02, "r2SCAN": 6.0}, "stable_charges_in_HSE06": [1, 0, -1], "charge_transition_levels": [{"transition": "(+1/0)", "above_valence_band_eV": {"HSE06": 0.65, "PBE0": 1.03, "r2SCAN": -0.08, "r2SCAN_in_the_large_cell": -0.09}, "below_conduction_band_in_HSE06_eV": 6.59}, {"transition": "(0/-1)", "above_valence_band_eV": {"HSE06": 1.15, "PBE0": 1.55, "r2SCAN": 0.52, "r2SCAN_in_the_large_cell": 0.52}, "below_conduction_band_in_HSE06_eV": 6.09}], "states": [{"method": "HSE06", "charge": 2, "stable_for_fermi_levels_eV": null, "net_spin_μB": 3, "structure": "One B lies on a 4-fold site of Si, with 4 O at 1.39 to 1.50 Å. Its largest moments, in μB, are 0.86 on O, 0.81 on O, 0.81 on O and 0.19 on O.", "energy_eV": {"HSE06": 484.113}, "of_which_Kumagai_Oba_correction_eV": 0.405}, {"method": "HSE06", "charge": 1, "stable_for_fermi_levels_eV": [0.0, 0.65], "net_spin_μB": 2, "structure": "One B lies on a 4-fold site of Si, with 4 O at 1.41 to 1.55 Å. Its largest moments, in μB, are 0.84 on O, 0.84 on O, 0.10 on O and 0.10 on O.", "energy_eV": {"HSE06": 484.061}, "of_which_Kumagai_Oba_correction_eV": 0.079, "nearest_atoms": ["B 0.00 0.00 0.00", "O 1.15 0.00 -0.81", "O -1.15 0.00 -0.81", "O 0.00 -1.15 1.03", "O 0.00 1.15 1.04", "Hf 0.00 0.00 -2.78"], "next_state_found": {"method": "HSE06", "higher_by_eV": {"HSE06": 0.09}, "net_spin_μB": 2, "structure": "One B lies on a 4-fold site of Si, with 4 O at 1.41 to 1.56 Å. Its largest moments, in μB, are 0.86 on O, 0.81 on O and 0.12 on O."}}, {"method": "HSE06", "charge": 0, "stable_for_fermi_levels_eV": [0.65, 1.15], "net_spin_μB": 1, "structure": "One B lies on a 4-fold site of Si, with 4 O at 1.45 to 1.63 Å. Its largest moments, in μB, are 0.85 on O.", "energy_eV": {"HSE06": 484.708}, "of_which_Kumagai_Oba_correction_eV": 0, "nearest_atoms": ["B 0.00 0.00 0.00", "O -1.14 -0.10 0.89", "O 1.14 -0.10 0.89", "O 0.00 0.98 -1.07", "O 0.00 -1.31 -0.97", "Hf 0.00 -0.16 2.80"]}, {"method": "HSE06", "charge": -1, "stable_for_fermi_levels_eV": [1.15, 7.24], "net_spin_μB": 0, "structure": "One B lies on a 4-fold site of Si, with 4 O at 1.50 Å.", "energy_eV": {"HSE06": 485.861}, "of_which_Kumagai_Oba_correction_eV": 0.182, "nearest_atoms": ["B 0.00 0.00 0.00", "O 0.00 -1.14 -0.98", "O 1.14 0.00 0.98", "O -1.14 0.00 0.98", "O 0.00 1.14 -0.98", "Hf 0.00 0.00 2.84", "Hf 0.00 0.00 -2.84"]}], "search": {"charges_tried": [-5, -4, -3, -2, -1, 0, 1, 2], "r2SCAN_relaxations_in_the_small_cell": 425, "r2SCAN_relaxations_in_the_main_cell": 44, "HSE06_relaxations": 22}, "host_crystal": {"lattice": "relaxed in r²SCAN", "primitive_cell_Å": ["3.2908 3.2908 2.9857", "-3.2908 -3.2908 2.9857", "3.2908 -3.2908 -2.9857"], "atoms_Å": ["Hf 0.0000 -1.6454 0.7464", "Hf 3.2908 -1.6454 2.2393", "Si 3.2908 -1.6454 -0.7464", "Si 0.0000 -1.6454 3.7321", "O 3.2908 -2.8605 -1.8219", "O 0.0000 -0.4302 4.8076", "O 1.2151 -1.6454 2.6566", "O 2.0756 -1.6454 0.3291", "O 0.0000 -3.7210 1.1637", "O 3.2908 0.4302 1.8219", "O -1.2151 -1.6454 2.6566", "O 4.5059 -1.6454 0.3291"], "static_permittivity_in_r2SCAN_xx_yy_zz": [11.6, 11.6, 11.6], "supercells": {"small": {"atoms": 96, "nearest_image_Å": 11.1}, "main": {"atoms": 180, "nearest_image_Å": 13.7, "matrix": [[3, 1, 1], [-1, 0, 2], [-2, -3, -2]], "k_point": [0.23, -0.23, 0.25]}, "large": {"atoms": 360, "nearest_image_Å": 15.9}}}, "notes_on_the_results": {"notes_with_values_in_HSE06_unless_they_name_another_method": ["As the cell gives it, B_Si would also take the charge -3 within 0.3 eV of the conduction band. That isn't counted, as those electrons may be the host's own, and so may those of any level as near to that band.", "B_Si(+2) has a state in which atoms of the host have joined or left their sites to take the further holes, which isn't counted. It would lie under the less positive charges for a Fermi level below 0.96 eV."]}, "run_times": ["search of many r²SCAN relaxations, four at a time, in the small cell, 8 runs (96 atoms): 867 to 3,411 s each on 16 vCPUs (AMD EPYC).", "r²SCAN relaxation, in the main cell, 45 runs: 76 to 539 s each on 8 vCPUs (AMD EPYC).", "HSE06 band edges, in the primitive cell (12 atoms): 20 s on 32 vCPUs (AMD EPYC).", "r²SCAN band edges, in the primitive cell, 2 runs (12 atoms): 6 to 15 s each on 32 vCPUs (AMD EPYC).", "HSE06 relaxation, in the main cell, 23 runs: 7 to 42 s each on one H100.", "r²SCAN relaxation, in the large cell, 5 runs: 5 to 15 s each on one H100.", "PBE0 relaxation, in the main cell, 6 runs: 6 to 19 s each on one H100.", "PBE0 band edges, in the primitive cell (12 atoms): 15 s on 32 vCPUs (AMD EPYC)."]}